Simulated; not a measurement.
{"formula": "Ba5Ag3", "space_group": "P4/ncc", "property": "magnetic ground state among collinear orders", "method": {"name": "r²SCAN", "program": "dft", "known_error": "On metals with no moment on V to Ni or in an f shell in our tests, it told rightly whether a magnet has a net moment or is an antiferromagnet in 4 of 7, gave moments to 7 of 18 that have no magnetic order, and made weak magnets' moments several times too large. Its competing phases and elements may have used any of our builds. Put on one zero, their energies agreed within 0.13 meV per atom in nine of ten, but about one magnetic run in fifty ended in another state."}, "notes": ["The moments are spins alone, and a site's is that within a sphere whose radius is about 0.4 of its atom's shortest bond.", "A label such as Ba1 counts that element's sites, in the structure's order.", "The polarisation is averaged over about 0.1 eV.", "r²SCAN can give a metal moments that are too large, or that the real one lacks, and can choose the wrong order."], "caution": "Some of these results are doubtful; see the notes after them.", "values": {"magnetic_order": "ferromagnetic", "kind_of_order_is_decided_in_this_method": false, "net_moment_μB_per_formula_unit": 0.06, "magnetisation_T": 0.002, "site_moments_μB": {"Ba1": -0.02, "Ag1": [0.03, -0.06]}, "spin_polarisation_at_fermi_level_percent": 0, "list_of_orders": [{"order": "parallel spins", "energy_meV_per_magnetic_atom": -50}, {"order": "no moments", "energy_meV_per_magnetic_atom": 0}]}, "structure": {"origin_choice": 2, "cell": {"a": 8.875, "c": 16.812}, "sites": [["Ba", "4c", 0.25, 0.25, 0.2222], ["Ba", "16g", 0.0631, 0.5963, 0.1076], ["Ag", "4c", 0.25, 0.25, 0.0091], ["Ag", "8f", 0.1336, 0.8664, 0.25]], "relaxed_in": "r²SCAN", "starting_structure": "a calculated one from the Alexandria database"}, "ground_state": {"method": "r²SCAN", "program": "dft", "energy_above_hull_meV_per_atom": 16}, "notes_on_the_results": {"notes": ["A rougher run with slight opposed spins ended close enough in energy to parallel spins that those may not be the lowest, so the kind of order isn't decided.", "By their coarse meshes of k-points, the list's energies can be several meV off.", "This is the lowest state found from 11 collinear starts. The list's distances and energies, per magnetic atom, are from rougher runs with fewer k-points, on the structure relaxed from parallel spins. With the two compared states relaxed and with the full k-points, the best other state lies 53 meV per magnetic atom higher. The list leaves out further states, from −36 up. One rougher run, whose opposed spins are slight within the atomic spheres, ended 10.3 meV per magnetic atom above parallel spins, and isn't counted among the other states. So parallel spins may lead by less or not at all. The atoms that count as magnetic here are 1/6 of the Ag.", "In its magnetic order, a distortion shifts atoms by up to 0.04 Å, which is averaged out in the structure that is given."]}}